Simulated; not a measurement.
{"film": "amorphous AlN", "guest": "Li", "method": "Plane-wave PAW DFT in our DFT code, at Γ, in fixed periodic cells with one added atom of the guest. Many starts were proposed by a learned potential, and r²SCAN found every structure here, with a cutoff of 330 eV, coarse grids and a held total spin. Energies are single points at those structures, with a free spin and the program's search for lower electronic states, in r²SCAN, r²SCAN+rVV10 and PBEsol at 570 eV, and in HSE06 and DD-PBE0 at 510 eV. (The cutoffs are smooth, and the program's warnings quote their upper ends, 10% higher.) Another method may prefer another site, spin or path than r²SCAN's. DD-PBE0 is PBE0 with 1/ε∞ of exact exchange, here 0.23. A full shell with a wide gap was tested for a magnetic state only in r²SCAN. There is no spin–orbit coupling, and no thermal or zero-point term. A cell's highest filled and lowest empty Kohn–Sham levels are given where they lie at the guest, shifted for its images, which can put them outside the gap.", "cells": "The film is modelled by 6 periodic cells, with no surface, which were chosen from 12 for a low energy and a wide gap. First the learned potential PET-MAD-S 1.6 quenched them from the melt at a median rate of about 100 K/ps, with springs to keep hot anions from pairing. r²SCAN, in an earlier build of our DFT code, then aged each by keeping whichever of over 100 local disturbances lowered it, and r²SCAN+rVV10 relaxed it to zero stress. This record uses 3 of them.", "check_against_measurements": "We found no measured energy of solution or charge level to check these against. Ten ions' bonds in silica, two silicate glasses and As₂Se₃ were a mean of 3.7% from those in X-ray absorption, and mostly too long, which missed our mark of 3%. The measured ions have compensating charges nearby, which these lack, and six are in a glass of another composition.", "known_errors": "Cells scatter by a median 0.14 eV, and in 10 trials another seed's first search moved the stablest energy by a mean of 0.15 eV (each about 6% of a typical one), and at worst by 0.65 eV. In cells four times as large, 9 energies at charge +1 moved by a mean of 0.02 eV (about 1%), 16 at +2 by 0.10 eV (2%), and 10 at higher charges by 0.25 eV (5%), and at worst by 0.53 eV. About a tenth of charged sites have a potential that is centred away from the guest, and can be further off. VASP's r²SCAN, at the same structures, differed from 21 energies of solution by a mean of 0.04 eV (1.5%). A search twice as hard found a site over 0.1 eV lower for 16 of 81 charges, and ended that much higher for 3. Real films have rarer and deeper sites, and other defects, than a few small cells do, and their density may differ.", "film_alone": {"atoms_in_a_cell": {"Al": 54, "N": 54}, "density_g_per_cm3": 3.11, "r²SCAN_permittivity_at_Γ_as_a_median_of_three_cells": {"static": 9.71, "optical": 4.26}, "gap_at_Γ_eV": {"r²SCAN": 2.81, "r²SCAN+rVV10": 2.77, "PBEsol": 2.27, "HSE06": 3.54, "DD-PBE0": 4.12}}, "definitions": "An energy of solution is that of moving one atom from its own crystal (bcc Li, relaxed in each semilocal method on a dense mesh), or from the vacuum, to the lowest site found in a cell. Any electrons go to or from the middle of that method's gap. A real contact sets another Fermi level, and each eV higher adds the charge × 1 eV, so a negative energy needn't mean that the metal dissolves. A charge is the whole cell's, and needn't be the guest's oxidation state. Its images are corrected by Kumagai and Oba's scheme. Charges from 0 to +1 were tried. A learned potential relaxed over 100 starts in a cell, in its voids and its bonds, and at each charge r²SCAN relaxed the lowest few and some others. The guest replaces no atom, so a slow reaction with the film could end lower. A charge has values only if r²SCAN leaves no loose electron, hole or spin in the film in at least half of the cells, though the film's own bonds may take up or give a pair of electrons. A level under 0 or over the gap lies in a band. Two of the film's atoms count as bonded up to 0.33 Å over their covalent radii's sum, unless both are Si, Ge, B or P and they share two or more N, O or C neighbours. A bond is listed as broken or made only if their distance also changes by over 0.5 Å, and a metal's contacts with metals, Si or Ge aren't listed.", "stablest_charge_at_mid-gap": {"r²SCAN": "+1", "r²SCAN+rVV10": "+1", "PBEsol": "+1", "HSE06": "+1", "DD-PBE0": "+1"}, "its_mean_energy_of_solution_eV": {"from_its_crystal": {"r²SCAN": -0.73, "r²SCAN+rVV10": -0.8, "PBEsol": -0.89}, "from_the_free_atom": {"r²SCAN": -2.3, "r²SCAN+rVV10": -2.42, "PBEsol": -2.57, "HSE06": -2.52, "DD-PBE0": -2.51}}, "references'_moments_μB": {"the_free_atom": 1.0}, "methods_agree_on": {"the_sign_from_its_crystal": true, "the_sign_from_the_free_atom": true}, "by_charge": {"+1": {"mean_from_its_crystal_eV": {"r²SCAN": -0.73, "r²SCAN+rVV10": -0.8, "PBEsol": -0.89}, "mean_from_the_free_atom_eV": {"r²SCAN": -2.3, "r²SCAN+rVV10": -2.42, "PBEsol": -2.57, "HSE06": -2.52, "DD-PBE0": -2.51}, "r²SCAN_lowest_sites": {"cell 1": {"from_its_crystal_eV": -0.65, "charge_correction_in_that_eV": 0.19, "film's_bonds_changed": "none", "neighbours_Å": "N 1.86, N 2.00, N 2.08, N 2.22, Al 2.40, Al 2.41", "guest's_Bader_charge_e": 0.86, "cell's_moment_μB": 0, "atoms_within_3.6_Å_of_the_guest_xyz": "N -0.70 1.52 0.81; N -0.20 -1.79 -0.87; N 0.82 0.95 -1.65; N 1.30 -0.70 1.66; Al 0.00 -0.60 -2.32; Al 1.29 -2.00 0.34; Al 0.28 2.36 -0.46; Al 0.29 0.86 2.25; Al -1.90 -1.99 0.10; N -3.02 -0.50 -0.19; Al 2.83 0.46 1.41; Al -2.80 0.56 -1.59; N -1.56 0.37 -2.86; N 1.87 1.78 2.39; Al -0.27 1.83 -3.00; Al 2.57 1.43 -1.98; N 3.41 0.92 -0.33; Al -1.93 2.73 1.28"}, "cell 2": {"from_its_crystal_eV": -0.78, "charge_correction_in_that_eV": 0.19, "film's_bonds_changed": "none", "neighbours_Å": "N 1.84, N 2.05, N 2.14, Al 2.41", "guest's_Bader_charge_e": 0.87, "cell's_moment_μB": 0, "atoms_within_3.6_Å_of_the_guest_xyz": "N -0.95 -0.01 1.57; N 0.05 1.41 -1.49; N 2.12 -0.23 0.19; Al 1.83 1.49 -0.47; Al 1.77 -1.65 -1.00; Al -2.64 -0.42 0.83; Al -1.61 2.18 -0.81; Al -0.34 -1.45 2.48; Al 0.10 0.14 -2.95; Al -1.02 1.77 2.20; N 0.44 -2.99 -0.78; N -0.89 3.02 0.76; N 1.83 -0.74 -2.62; N -2.62 -1.93 -0.41; Al -1.19 -3.06 0.18; Al 2.47 -0.69 2.08; N -3.08 1.21 -0.05; N 1.46 -2.17 2.27"}, "cell 3": {"from_its_crystal_eV": -0.75, "charge_correction_in_that_eV": 0.18, "film's_bonds_changed": "none", "neighbours_Å": "N 2.00, N 2.06, N 2.32, Al 2.85", "guest's_Bader_charge_e": 0.88, "cell's_moment_μB": 0, "atoms_within_3.6_Å_of_the_guest_xyz": "N 1.85 0.15 -0.75; N -1.65 -0.84 -0.90; N -0.80 -0.90 1.98; Al -1.50 -1.98 0.62; Al -0.40 2.81 0.29; Al -0.56 -0.59 -2.74; Al 0.73 -1.96 1.98; Al 1.54 1.44 -2.06; N -0.29 2.15 2.06; Al -1.56 0.70 2.47; N -1.88 2.21 -0.81; Al -2.90 0.69 -0.48; Al 2.95 0.34 0.70; Al 2.29 -1.50 -1.41; N 2.19 -0.75 2.06; Al 1.29 1.24 2.54; N 1.08 2.93 -0.94; N -0.01 -3.21 0.85; N 0.02 1.13 -3.19; N 0.93 -1.74 -2.89; N -3.15 0.63 1.40"}}}}, "charges_with_no_value": {"0": "In r²SCAN an electron lies in the film, away from the guest, in most or all of the cells."}, "run_times": ["the guest's starting places, by geometry alone, 3 runs: 9 s each on 4 vCPUs (AMD EPYC).", "relaxations with a learned potential, and not DFT, 12 runs (109 atoms): 3 to 19 s each on one shared H100.", "relaxations at each charge, in r²SCAN at the searches' cutoff, in our DFT code, 3 runs (109 atoms): 322 to 357 s each on 8 vCPUs (AMD EPYC).", "single points in r²SCAN, then r²SCAN+rVV10, then PBEsol, with the search for lower states, in our DFT code, 6 runs (108 to 109 atoms): 38 to 120 s each on 8 vCPUs (AMD EPYC, Intel Xeon).", "single points in HSE06, then DD-PBE0, with the search for lower states, in our DFT code, 6 runs (108 to 109 atoms): 12 to 18 s each on one H200.", "relaxations of the film with the guest taken out, in r²SCAN at the searches' cutoff, in our DFT code, 3 runs (108 atoms): 28 to 42 s each on 4 vCPUs (AMD EPYC, Intel Xeon).", "the free atom in r²SCAN, in our DFT code (1 atoms): 29 s on 8 vCPUs (AMD EPYC).", "the free atom in r²SCAN+rVV10, in our DFT code (1 atoms): 35 s on 8 vCPUs (AMD EPYC).", "the free atom in PBEsol, in our DFT code (1 atoms): 17 s on 8 vCPUs (AMD EPYC).", "the free atom in HSE06, in our DFT code (1 atoms): 22 s on 8 vCPUs (AMD EPYC).", "the free atom in DD-PBE0, in our DFT code (1 atoms): 72 s on 8 vCPUs (Intel Xeon).", "the guest's own crystal, relaxed in r²SCAN, in our DFT code (1 atoms): 8 s on 8 vCPUs (AMD EPYC).", "the guest's own crystal, relaxed in r²SCAN+rVV10, in our DFT code (1 atoms): 10 s on 8 vCPUs (AMD EPYC).", "the guest's own crystal, relaxed in PBEsol, in our DFT code (1 atoms): 7 s on 8 vCPUs (AMD EPYC)."]}